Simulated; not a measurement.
{"pair": "K–Sc", "atomic_numbers": [19, 21], "series": ["Short-range repulsion between K and another atom", "Short-range repulsion between Sc and another atom"], "about": "The energy of two neutral atoms as they're pushed together, over that of the separate atoms in the same method. It sets how an ion scatters and slows in plasma etching, sputtering and implantation. Each value is that of the lowest electronic state found with the nuclei at rest. A real collision can be too fast to stay in that state, and can eject electrons, and in a solid the neighbours change the last few eV.", "method": "All-electron calculations in PySCF, spin-unrestricted, with scalar relativity (spin-free X2C), Gaussian nuclei, density fitting and no spin–orbit coupling. The basis is Dyall's uncontracted all-electron triple-zeta one, to which we added even-tempered diffuse functions, and d and f functions in its gaps. It has no counterpoise correction. Of the functionals, r²SCAN is the main one, and only ωB97M-V has a term for dispersion.", "search": "At each distance r²SCAN searched the spins and the numbers of filled σ, π, δ and φ orbitals, in the like double-zeta basis, with real orbitals and the symmetry C2v. It moved one electron at a time, tried the neighbouring distances' configurations and orbitals, and tried opposite spins on the two atoms. The other methods ranked up to twelve of its configurations within 2 eV of its lowest, in that basis. Its own lowest few and each of theirs were then run in the triple-zeta basis, where each method gives its lowest. They all start from r²SCAN's orbitals, so they can miss a state that it puts higher or lacks, as where Hartree–Fock would part the two spins further, or slide into another of the same symmetry. No solution's stability was tested, so one may be a saddle point, and too high. For each free atom, up to eight within 2 eV were run in every method. A d-block atom was also run from every high-spin filling of its s and d orbitals, and of their hybrids. Under about 100 eV, Hartree–Fock then made a like search of its own for the pair, and gives the lower of its two results. MP2 and CCSD(T) weren't run on that search's states.", "correlated_methods": "CCSD(T) is unrestricted MP2 in the triple-zeta basis, plus the difference between CCSD(T) and MP2 in the double-zeta one, without its highest empty orbitals. For the pair it's the lowest over the configurations that are lowest in r²SCAN, ωB97M-V or MP2. A run with an amplitude over 0.6 has broken down, and isn't counted, for the pair or for an atom. CCSD(T) also needs the same Hartree–Fock determinant in both bases. So under 100 eV it isn't given where a jump in the difference between their MP2 correlation energies suggests otherwise, as at about 0.2% of points. MP2 and CCSD(T) correlate the outer 36 of the 40 electrons, and are given only at distances where a gap still lies between those and the rest. In MP2 tests of four heavy pairs that freeze shallow shells, that raised the repulsion by up to 4% at 20 to 110 eV, and by up to 16% at a few eV.", "formulas": "ZBL, Kr–C and Molière aren't calculations of this pair. They're the general screened Coulomb formulas that simulators of sputtering and implantation use, with the last two on Firsov's screening length, as in SDTrimSP's manual (Mutzke et al., report IPP 2019-02).", "numerical_checks": "A sample of 89 pairs was searched again, about twice as widely. Atoms with open d shells are the hardest to search, and there is one such atom in 39 of those pairs, and two in 14. Of the sample's 1845 distances, the second search was over 0.05 eV lower at 5 (at worst by 0.08 eV, for Mg–La at 2.2 Å, or 4% of its energy of 2.11 eV), and the first at 4 (at worst by 0.12 eV, for Br–Zr at 2 Å, or 7.1% of its energy of -1.67 eV). At 24 test geometries of 12 pairs, a much finer grid, exact integrals on the same density, and dropping fewer nearly dependent functions each moved r²SCAN's repulsion by at most 0.004 eV, and at most 0.7%.", "lab_check": "This sort of pair hasn't been checked against measurements, which we have only for pairs of noble gases. Pairs of noble gases missed our check against 26 curves of 14 pairs, which were fitted to the scattering of fast beams between 1954 and 1974, and mostly come from one review (Leonas, Sov. Phys. Usp. 15, 266 (1973)). At the middles of those curves, from 0.4 to 78 eV, r²SCAN's closest approach is off by a mean 5.4% (the mark was 5%, the signed mean is +3.7% and the worst 13%), CCSD(T)'s by 5.4% and the ZBL formula's by 9.7%. In its changes between pairs, of a mean 0.61 Å, r²SCAN is off by 21% (the mark was a third), with the right sign in 219 of the 222 over 0.1 Å.", "doubts": ["Some of these results are doubtful; see the notes after them."], "free_atoms_in_r²SCAN": {"K": {"spin": 1, "highest_filled_level_eV": -2.59}, "Sc": {"spin": 1, "highest_filled_level_eV": -3.69}}, "energies_eV": [{"distance_Å": 0.2, "r²SCAN": 7756.7, "LDA": 7739.0, "PBE0": 7754.0, "ωB97M-V": 7759.1, "Hartree–Fock": 7766.3, "MP2": 7757.1, "CCSD(T)": 7758.4, "ZBL": 7606.1, "Kr–C": 7793.0, "Molière": 7529.8}, {"distance_Å": 0.25, "r²SCAN": 4983.2, "LDA": 4967.2, "PBE0": 4981.8, "ωB97M-V": 4985.8, "Hartree–Fock": 4997.2, "MP2": 4986.7, "CCSD(T)": 4988.1, "ZBL": 4743.6, "Kr–C": 4929.1, "Molière": 4837.1}, {"distance_Å": 0.3, "r²SCAN": 3289.6, "LDA": 3276.7, "PBE0": 3288.2, "ωB97M-V": 3291.5, "Hartree–Fock": 3299.0, "MP2": 3290.8, "CCSD(T)": 3292.0, "ZBL": 3127.5, "Kr–C": 3297.4, "Molière": 3314.5}, {"distance_Å": 0.35, "r²SCAN": 2254.7, "LDA": 2244.3, "PBE0": 2253.8, "ωB97M-V": 2256.5, "Hartree–Fock": 2262.1, "MP2": 2254.9, "CCSD(T)": 2255.9, "ZBL": 2148.4, "Kr–C": 2294.6, "Molière": 2377.7}, {"distance_Å": 0.4, "r²SCAN": 1602.5, "LDA": 1593.5, "PBE0": 1602.5, "ωB97M-V": 1605.0, "Hartree–Fock": 1612.0, "MP2": 1603.0, "CCSD(T)": 1605.0, "ZBL": 1524.0, "Kr–C": 1644.9, "Molière": 1763.4}, {"distance_Å": 0.45, "r²SCAN": 1169.8, "LDA": 1161.7, "PBE0": 1169.8, "ωB97M-V": 1172.1, "Hartree–Fock": 1178.9, "MP2": 1170.5, "CCSD(T)": 1172.1, "ZBL": 1109.4, "Kr–C": 1207.1, "Molière": 1340.4}, {"distance_Å": 0.5, "r²SCAN": 876.6, "LDA": 868.2, "PBE0": 876.4, "ωB97M-V": 878.5, "Hartree–Fock": 885.3, "MP2": 877.6, "CCSD(T)": 879.1, "ZBL": 825.1, "Kr–C": 903.2, "Molière": 1037.9}, {"distance_Å": 0.6, "r²SCAN": 529.9, "LDA": 523.9, "PBE0": 530.2, "ωB97M-V": 532.0, "Hartree–Fock": 538.5, "MP2": 531.4, "CCSD(T)": 532.5, "ZBL": 480.1, "Kr–C": 529.7, "Molière": 647.4}, {"distance_Å": 0.7, "r²SCAN": 331.6, "LDA": 326.6, "PBE0": 331.9, "ωB97M-V": 333.3, "Hartree–Fock": 340.0, "MP2": 332.5, "CCSD(T)": 334.0, "ZBL": 294.2, "Kr–C": 326.4, "Molière": 418.6}, {"distance_Å": 0.8, "r²SCAN": 204.3, "LDA": 200.4, "PBE0": 204.8, "ωB97M-V": 206.2, "Hartree–Fock": 212.0, "MP2": 205.2, "CCSD(T)": 206.8, "ZBL": 187.3, "Kr–C": 208.9, "Molière": 277.2}, {"distance_Å": 0.9, "r²SCAN": 129.2, "LDA": 125.4, "PBE0": 129.6, "ωB97M-V": 130.7, "Hartree–Fock": 137.2, "MP2": 129.7, "CCSD(T)": 131.4, "ZBL": 122.9, "Kr–C": 137.7, "Molière": 186.8}, {"distance_Å": 1.0, "r²SCAN": 87.7, "LDA": 84.26, "PBE0": 88.12, "ωB97M-V": 89.15, "Hartree–Fock": 94.81, "MP2": 88.2, "CCSD(T)": 89.85, "ZBL": 82.54, "Kr–C": 92.94, "Molière": 127.5}, {"distance_Å": 1.1, "r²SCAN": 62.01, "LDA": 59.18, "PBE0": 62.31, "ωB97M-V": 63.11, "Hartree–Fock": 68.54, "MP2": 63.1, "CCSD(T)": 63.87, "ZBL": 56.55, "Kr–C": 63.89, "Molière": 87.95}, {"distance_Å": 1.2, "r²SCAN": 43.16, "LDA": 40.65, "PBE0": 43.44, "ωB97M-V": 44.21, "Hartree–Fock": 49.13, "MP2": 44.18, "CCSD(T)": 44.88, "ZBL": 39.42, "Kr–C": 44.57, "Molière": 61.18}, {"distance_Å": 1.3, "r²SCAN": 30.35, "LDA": 28.01, "PBE0": 30.52, "ωB97M-V": 31.25, "Hartree–Fock": 35.83, "MP2": 31.21, "CCSD(T)": 31.91, "ZBL": 27.91, "Kr–C": 31.46, "Molière": 42.86}, {"distance_Å": 1.4, "r²SCAN": 21.31, "LDA": 19.24, "PBE0": 21.5, "ωB97M-V": 22.17, "Hartree–Fock": 26.24, "MP2": 22.19, "CCSD(T)": 22.79, "ZBL": 20.03, "Kr–C": 22.41, "Molière": 30.2}, {"distance_Å": 1.5, "r²SCAN": 14.93, "LDA": 13.12, "PBE0": 15.13, "ωB97M-V": 15.73, "Hartree–Fock": 19.3, "MP2": 15.91, "CCSD(T)": 16.3, "ZBL": 14.57, "Kr–C": 16.09, "Molière": 21.39}, {"distance_Å": 1.6, "r²SCAN": 10.44, "LDA": 8.874, "PBE0": 10.64, "ωB97M-V": 11.17, "Hartree–Fock": 14.24, "MP2": 11.46, "CCSD(T)": 11.71, "ZBL": 10.72, "Kr–C": 11.63, "Molière": 15.22}, {"distance_Å": 1.8, "r²SCAN": 5.112, "LDA": 3.947, "PBE0": 5.305, "ωB97M-V": 5.671, "Hartree–Fock": 7.985, "MP2": 6.02, "CCSD(T)": 6.12, "ZBL": 5.992, "Kr–C": 6.16, "Molière": 7.792}, {"distance_Å": 2.0, "r²SCAN": 2.498, "LDA": 1.661, "PBE0": 2.727, "ωB97M-V": 2.977, "Hartree–Fock": 4.858, "MP2": 3.405, "CCSD(T)": 3.334, "ZBL": 3.48, "Kr–C": 3.315, "Molière": 4.039}, {"distance_Å": 2.2, "r²SCAN": 1.201, "LDA": 0.601, "PBE0": 1.461, "ωB97M-V": 1.664, "Hartree–Fock": 3.198, "MP2": 2.158, "CCSD(T)": 1.976, "ZBL": 2.086, "Kr–C": 1.804, "Molière": 2.115}, {"distance_Å": 2.4, "r²SCAN": 0.495, "LDA": 0.053, "PBE0": 0.774, "ωB97M-V": 0.976, "Hartree–Fock": 2.193, "MP2": 1.485, "CCSD(T)": 1.255, "ZBL": 1.283, "Kr–C": 0.991, "Molière": 1.117}, {"distance_Å": 2.6, "r²SCAN": 0.069, "LDA": -0.274, "PBE0": 0.358, "ωB97M-V": 0.577, "Hartree–Fock": 1.547, "MP2": 1.094, "CCSD(T)": 0.83, "ZBL": 0.807, "Kr–C": 0.548, "Molière": 0.594}, {"distance_Å": 2.8, "r²SCAN": -0.187, "LDA": -0.467, "PBE0": 0.106, "ωB97M-V": 0.342, "Hartree–Fock": 1.109, "MP2": 0.864, "CCSD(T)": 0.573, "ZBL": 0.516, "Kr–C": 0.305, "Molière": 0.318}], "closest_approach": {"about": "The turning point of a head-on collision with that energy in the centre-of-mass frame, by interpolating each method's energies.", "values": [{"energy_eV": 1, "distance_Å": {"r²SCAN": 2.246, "LDA": 2.108, "PBE0": 2.322, "ωB97M-V": 2.391, "MP2": 2.67, "CCSD(T)": 2.507, "ZBL": 2.506, "Kr–C": 2.397, "Molière": 2.435}, "formulas'_errors_in_%_of_r²SCAN's_distance": {"ZBL": 11.6, "Kr–C": 6.7, "Molière": 8.4}, "of_the_methods_but_Hartree–Fock": {"spread_in_%_of_r²SCAN's_distance": 25.0, "against_ZBL": "they disagree on the sign"}}, {"energy_eV": 3, "distance_Å": {"r²SCAN": 1.949, "LDA": 1.865, "PBE0": 1.971, "ωB97M-V": 1.997, "Hartree–Fock": 2.233, "MP2": 2.051, "CCSD(T)": 2.038, "ZBL": 2.057, "Kr–C": 2.033, "Molière": 2.092}, "formulas'_errors_in_%_of_r²SCAN's_distance": {"ZBL": 5.5, "Kr–C": 4.3, "Molière": 7.3}, "of_the_methods_but_Hartree–Fock": {"spread_in_%_of_r²SCAN's_distance": 9.5, "against_ZBL": "all stop the atoms closer together"}}, {"energy_eV": 10, "distance_Å": {"r²SCAN": 1.612, "LDA": 1.57, "PBE0": 1.618, "ωB97M-V": 1.632, "Hartree–Fock": 1.719, "MP2": 1.641, "CCSD(T)": 1.648, "ZBL": 1.623, "Kr–C": 1.647, "Molière": 1.725}, "formulas'_errors_in_%_of_r²SCAN's_distance": {"ZBL": 0.7, "Kr–C": 2.2, "Molière": 7.0}, "of_the_methods_but_Hartree–Fock": {"spread_in_%_of_r²SCAN's_distance": 4.8, "against_ZBL": "they disagree on the sign"}}, {"energy_eV": 30, "distance_Å": {"r²SCAN": 1.303, "LDA": 1.282, "PBE0": 1.305, "ωB97M-V": 1.312, "Hartree–Fock": 1.357, "MP2": 1.311, "CCSD(T)": 1.318, "ZBL": 1.279, "Kr–C": 1.314, "Molière": 1.402}, "formulas'_errors_in_%_of_r²SCAN's_distance": {"ZBL": -1.9, "Kr–C": 0.8, "Molière": 7.6}, "of_the_methods_but_Hartree–Fock": {"spread_in_%_of_r²SCAN's_distance": 2.8, "against_ZBL": "all stop the atoms farther apart"}}, {"energy_eV": 100, "distance_Å": {"r²SCAN": 0.965, "LDA": 0.955, "PBE0": 0.966, "ωB97M-V": 0.969, "Hartree–Fock": 0.985, "MP2": 0.966, "CCSD(T)": 0.971, "ZBL": 0.951, "Kr–C": 0.981, "Molière": 1.065}, "formulas'_errors_in_%_of_r²SCAN's_distance": {"ZBL": -1.4, "Kr–C": 1.7, "Molière": 10.4}, "of_the_methods_but_Hartree–Fock": {"spread_in_%_of_r²SCAN's_distance": 1.6, "against_ZBL": "all stop the atoms farther apart"}}, {"energy_eV": 300, "distance_Å": {"r²SCAN": 0.721, "LDA": 0.718, "PBE0": 0.721, "ωB97M-V": 0.722, "Hartree–Fock": 0.727, "MP2": 0.721, "CCSD(T)": 0.723, "ZBL": 0.696, "Kr–C": 0.718, "Molière": 0.78}, "formulas'_errors_in_%_of_r²SCAN's_distance": {"ZBL": -3.5, "Kr–C": -0.4, "Molière": 8.3}, "of_the_methods_but_Hartree–Fock": {"spread_in_%_of_r²SCAN's_distance": 0.7, "against_ZBL": "all stop the atoms farther apart"}}, {"energy_eV": 1000, "distance_Å": {"r²SCAN": 0.4766, "LDA": 0.4752, "PBE0": 0.4766, "ωB97M-V": 0.477, "Hartree–Fock": 0.4782, "MP2": 0.4768, "CCSD(T)": 0.477, "ZBL": 0.4672, "Kr–C": 0.4821, "Molière": 0.508}, "formulas'_errors_in_%_of_r²SCAN's_distance": {"ZBL": -2.0, "Kr–C": 1.1, "Molière": 6.5}, "of_the_methods_but_Hartree–Fock": {"spread_in_%_of_r²SCAN's_distance": 0.4, "against_ZBL": "all stop the atoms farther apart"}}, {"energy_eV": 3000, "distance_Å": {"r²SCAN": 0.3118, "LDA": 0.3113, "PBE0": 0.3117, "ωB97M-V": 0.3119, "Hartree–Fock": 0.3122, "MP2": 0.3118, "CCSD(T)": 0.3119, "ZBL": 0.3053, "Kr–C": 0.3126, "Molière": 0.3144}, "formulas'_errors_in_%_of_r²SCAN's_distance": {"ZBL": -2.1, "Kr–C": 0.3, "Molière": 0.8}, "of_the_methods_but_Hartree–Fock": {"spread_in_%_of_r²SCAN's_distance": 0.2, "against_ZBL": "all stop the atoms farther apart"}}]}, "momentum_transfer_cross_section": {"about": "The classical scattering integral of 1 − cos θ over the impact area, at that energy in the centre-of-mass frame, by our own quadrature. A calculated curve counts only where it's positive, so the pair's attraction is left out. The nuclear stopping is the energy that the moving atom loses to one at rest, integrated over the impact area, and so is that area times half its loss in a head-on collision. It's for the elements' mean masses, and leaves out electronic stopping.", "values": [{"energy_eV": 100, "area_Å²": {"r²SCAN": 3.59, "LDA": 3.51, "PBE0": 3.59, "ωB97M-V": 3.62, "ZBL": 3.43, "Kr–C": 3.65, "Molière": 4.26}, "formulas'_errors_in_%_of_r²SCAN's_area": {"ZBL": -4.6, "Kr–C": 1.6, "Molière": 18.6}, "nuclear_stopping": {"K on Sc": {"energy_in_the_laboratory_eV": 187, "eV_Å²": {"r²SCAN": 334.0, "ZBL": 319.0}}, "Sc on K": {"energy_in_the_laboratory_eV": 215, "eV_Å²": {"r²SCAN": 384.0, "ZBL": 366.0}}}}, {"energy_eV": 300, "area_Å²": {"r²SCAN": 2.0, "LDA": 1.98, "PBE0": 2.0, "ωB97M-V": 2.01, "ZBL": 1.9, "Kr–C": 2.03, "Molière": 2.41}, "formulas'_errors_in_%_of_r²SCAN's_area": {"ZBL": -4.8, "Kr–C": 1.5, "Molière": 20.5}, "nuclear_stopping": {"K on Sc": {"energy_in_the_laboratory_eV": 561, "eV_Å²": {"r²SCAN": 558.0, "ZBL": 531.0}}, "Sc on K": {"energy_in_the_laboratory_eV": 645, "eV_Å²": {"r²SCAN": 641.0, "ZBL": 610.0}}}}, {"energy_eV": 1000, "area_Å²": {"r²SCAN": 0.955, "LDA": 0.948, "PBE0": 0.955, "ωB97M-V": 0.956, "ZBL": 0.901, "Kr–C": 0.961, "Molière": 1.1}, "formulas'_errors_in_%_of_r²SCAN's_area": {"ZBL": -5.6, "Kr–C": 0.7, "Molière": 15.6}, "nuclear_stopping": {"K on Sc": {"energy_in_the_laboratory_eV": 1870, "eV_Å²": {"r²SCAN": 888.0, "ZBL": 838.0}}, "Sc on K": {"energy_in_the_laboratory_eV": 2150, "eV_Å²": {"r²SCAN": 1020.0, "ZBL": 964.0}}}}, {"energy_eV": 3000, "area_Å²": {"r²SCAN": 0.425, "LDA": 0.424, "PBE0": 0.425, "ωB97M-V": 0.426, "ZBL": 0.408, "Kr–C": 0.432, "Molière": 0.459}, "formulas'_errors_in_%_of_r²SCAN's_area": {"ZBL": -4.0, "Kr–C": 1.6, "Molière": 7.8}, "nuclear_stopping": {"K on Sc": {"energy_in_the_laboratory_eV": 5609, "eV_Å²": {"r²SCAN": 1190.0, "ZBL": 1140.0}}, "Sc on K": {"energy_in_the_laboratory_eV": 6449, "eV_Å²": {"r²SCAN": 1370.0, "ZBL": 1310.0}}}}]}, "electronic_states": {"about": "In r²SCAN. The screening is the energy as a share of the bare nuclei's repulsion. The spin is the excess of electrons with one spin over those with the other, or 2S. Where S² is well over S(S + 1), the determinant mixes several spin states, and its spin needn't be the true ground state's. Other methods' spins are given where their lowest configuration's differs. A dipole is positive if the second atom's end is. The next configuration's energy is over the lowest's, and is given only where one that was run lies within 1 eV. It has to differ in its numbers of σ, π, δ or φ electrons, or of doubly filled orbitals.", "values": [{"distance_Å": 0.2, "screening": 0.27, "electrons": "18 σ, 18 π, 4 δ", "spin": 2, "S²": 2.03, "highest_filled_level_eV": -5.51, "dipole_D": -1.27, "next_configuration_eV": 0.53, "starts_tried": 11}, {"distance_Å": 0.25, "screening": 0.217, "electrons": "19 σ, 17 π, 4 δ", "spin": 2, "S²": 2.0, "highest_filled_level_eV": -3.78, "dipole_D": -0.56, "spin_in_other_methods": {"LDA": 0, "PBE0": 0, "ωB97M-V": 0, "MP2": 0, "CCSD(T)": 0}, "next_configuration_eV": 0.03, "starts_tried": 13}, {"distance_Å": 0.3, "screening": 0.172, "electrons": "20 σ, 16 π, 4 δ", "spin": 0, "S²": 0.0, "highest_filled_level_eV": -3.99, "dipole_D": -1.68, "spin_in_other_methods": {"Hartree–Fock": 2}, "next_configuration_eV": 0.23, "starts_tried": 12}, {"distance_Å": 0.35, "screening": 0.137, "electrons": "20 σ, 16 π, 4 δ", "spin": 0, "S²": 0.0, "highest_filled_level_eV": -3.83, "dipole_D": -2.0, "spin_in_other_methods": {"Hartree–Fock": 2}, "next_configuration_eV": 0.02, "starts_tried": 13}, {"distance_Å": 0.4, "screening": 0.112, "electrons": "18 σ, 18 π, 4 δ", "spin": 2, "S²": 2.0, "highest_filled_level_eV": -3.29, "dipole_D": 1.01, "starts_tried": 13}, {"distance_Å": 0.45, "screening": 0.0916, "electrons": "18 σ, 18 π, 4 δ", "spin": 2, "S²": 2.0, "highest_filled_level_eV": -3.94, "dipole_D": 2.57, "starts_tried": 15}, {"distance_Å": 0.5, "screening": 0.0763, "electrons": "18 σ, 18 π, 4 δ", "spin": 0, "S²": 1.0, "highest_filled_level_eV": -5.19, "dipole_D": 0.96, "spin_in_other_methods": {"LDA": 2}, "starts_tried": 9}, {"distance_Å": 0.6, "screening": 0.0553, "electrons": "18 σ, 18 π, 4 δ", "spin": 2, "S²": 2.0, "highest_filled_level_eV": -5.95, "dipole_D": 0.05, "starts_tried": 12}, {"distance_Å": 0.7, "screening": 0.0404, "electrons": "18 σ, 18 π, 4 δ", "spin": 2, "S²": 2.0, "highest_filled_level_eV": -5.46, "dipole_D": 0.34, "next_configuration_eV": 0.94, "starts_tried": 19}, {"distance_Å": 0.8, "screening": 0.0285, "electrons": "19 σ, 18 π, 3 δ", "spin": 4, "S²": 6.0, "highest_filled_level_eV": -4.18, "dipole_D": 0.63, "next_configuration_eV": 0.69, "starts_tried": 26}, {"distance_Å": 0.9, "screening": 0.0202, "electrons": "20 σ, 18 π, 2 δ", "spin": 4, "S²": 6.01, "highest_filled_level_eV": -4.37, "dipole_D": 0.71, "starts_tried": 22}, {"distance_Å": 1.0, "screening": 0.0153, "electrons": "20 σ, 18 π, 2 δ", "spin": 4, "S²": 6.01, "highest_filled_level_eV": -3.92, "dipole_D": 0.48, "spin_in_other_methods": {"Hartree–Fock": 6}, "next_configuration_eV": 0.6, "starts_tried": 27}, {"distance_Å": 1.1, "screening": 0.0119, "electrons": "22 σ, 17 π, 1 δ", "spin": 2, "S²": 2.03, "highest_filled_level_eV": -3.42, "dipole_D": 0.16, "next_configuration_eV": 0.13, "starts_tried": 22}, {"distance_Å": 1.2, "screening": 0.00901, "electrons": "22 σ, 17 π, 1 δ", "spin": 2, "S²": 2.01, "highest_filled_level_eV": -2.97, "dipole_D": 0.3, "next_configuration_eV": 0.17, "starts_tried": 19}, {"distance_Å": 1.3, "screening": 0.00687, "electrons": "22 σ, 18 π", "spin": 2, "S²": 2.02, "highest_filled_level_eV": -3.05, "dipole_D": -0.05, "next_configuration_eV": 0.01, "starts_tried": 18}, {"distance_Å": 1.4, "screening": 0.00519, "electrons": "22 σ, 18 π", "spin": 2, "S²": 2.03, "highest_filled_level_eV": -2.86, "dipole_D": -0.61, "next_configuration_eV": 0.09, "starts_tried": 19}, {"distance_Å": 1.5, "screening": 0.0039, "electrons": "22 σ, 18 π", "spin": 2, "S²": 2.03, "highest_filled_level_eV": -2.71, "dipole_D": -1.23, "next_configuration_eV": 0.14, "starts_tried": 18}, {"distance_Å": 1.6, "screening": 0.00291, "electrons": "22 σ, 18 π", "spin": 2, "S²": 2.04, "highest_filled_level_eV": -2.59, "dipole_D": -1.83, "next_configuration_eV": 0.19, "starts_tried": 18}, {"distance_Å": 1.8, "screening": 0.0016, "electrons": "22 σ, 18 π", "spin": 2, "S²": 2.02, "highest_filled_level_eV": -2.52, "dipole_D": -2.61, "next_configuration_eV": 0.29, "starts_tried": 17}, {"distance_Å": 2.0, "screening": 0.000869, "electrons": "22 σ, 18 π", "spin": 2, "S²": 2.02, "highest_filled_level_eV": -2.78, "dipole_D": -3.45, "next_configuration_eV": 0.42, "starts_tried": 19}, {"distance_Å": 2.2, "screening": 0.00046, "electrons": "22 σ, 18 π", "spin": 2, "S²": 2.06, "highest_filled_level_eV": -2.93, "dipole_D": -4.28, "next_configuration_eV": 0.46, "starts_tried": 15}, {"distance_Å": 2.4, "screening": 0.000207, "electrons": "22 σ, 18 π", "spin": 2, "S²": 2.1, "highest_filled_level_eV": -2.88, "dipole_D": -4.84, "next_configuration_eV": 0.43, "starts_tried": 18}, {"distance_Å": 2.6, "screening": 3.14e-05, "electrons": "22 σ, 18 π", "spin": 2, "S²": 2.14, "highest_filled_level_eV": -2.73, "dipole_D": -5.24, "next_configuration_eV": 0.36, "starts_tried": 18}, {"distance_Å": 2.8, "screening": -9.13e-05, "electrons": "22 σ, 18 π", "spin": 2, "S²": 2.17, "highest_filled_level_eV": -2.55, "dipole_D": -5.56, "next_configuration_eV": 0.28, "starts_tried": 17}]}, "convergence_with_the_basis": [{"distance_Å": 0.3, "r²SCAN_eV": {"double_zeta": 3318.6, "triple_zeta": 3289.6, "quadruple_zeta": 3287.9}, "triple_over_quadruple_in_%": 0.1}, {"distance_Å": 0.7, "r²SCAN_eV": {"double_zeta": 341.0, "triple_zeta": 331.6, "quadruple_zeta": 331.2}, "triple_over_quadruple_in_%": 0.1}, {"distance_Å": 1.3, "r²SCAN_eV": {"double_zeta": 31.52, "triple_zeta": 30.35, "quadruple_zeta": 30.25}, "triple_over_quadruple_in_%": 0.3}, {"distance_Å": 2.0, "r²SCAN_eV": {"double_zeta": 2.585, "triple_zeta": 2.498, "quadruple_zeta": 2.487}, "triple_over_quadruple_in_%": 0.4}], "against_VASP": {"about": "How close VASP's PAW files can come. These are other runs than those above: r²SCAN without spin and with Fermi smearing of 0.3 eV, for the pair and its atoms, so that both codes treat spin and occupations alike. The values are free energies. VASP had its PBE-made files, a cubic box of 11 Å and the stated cutoff. Its error is against PySCF with all electrons, and includes those of its frozen cores, its overlapping spheres, its cutoff and its box, and that of PySCF's basis. The box's reached 3.5% in tests with Cs, at 3 eV. VASP's error is given as a percentage only where the all-electron repulsion is over 3 eV. A null is a run that didn't converge or finish, as VASP's may not where its spheres overlap far.", "values": [{"distance_Å": 0.8, "all_electrons_eV": 205.5, "VASP_eV": {"K_pv and Sc at 400 eV": 71.1, "K_sv and Sc_sv at 400 eV": 262.8, "K_sv_GW and Sc_sv_GW at 900 eV": 232.9}, "error_in_%": {"K_pv and Sc at 400 eV": -65.4, "K_sv and Sc_sv at 400 eV": 27.9, "K_sv_GW and Sc_sv_GW at 900 eV": 13.4}}, {"distance_Å": 0.9, "all_electrons_eV": 130.1, "VASP_eV": {"K_pv and Sc at 400 eV": 47.75, "K_sv and Sc_sv at 400 eV": 173.2, "K_sv_GW and Sc_sv_GW at 900 eV": 153.7}, "error_in_%": {"K_pv and Sc at 400 eV": -63.3, "K_sv and Sc_sv at 400 eV": 33.1, "K_sv_GW and Sc_sv_GW at 900 eV": 18.1}}, {"distance_Å": 1.0, "all_electrons_eV": 88.48, "VASP_eV": {"K_pv and Sc at 400 eV": 32.73, "K_sv and Sc_sv at 400 eV": 120.6, "K_sv_GW and Sc_sv_GW at 900 eV": 103.2}, "error_in_%": {"K_pv and Sc at 400 eV": -63.0, "K_sv and Sc_sv at 400 eV": 36.4, "K_sv_GW and Sc_sv_GW at 900 eV": 16.7}}, {"distance_Å": 1.1, "all_electrons_eV": 61.94, "VASP_eV": {"K_pv and Sc at 400 eV": 23.18, "K_sv and Sc_sv at 400 eV": 83.93, "K_sv_GW and Sc_sv_GW at 900 eV": 69.38}, "error_in_%": {"K_pv and Sc at 400 eV": -62.6, "K_sv and Sc_sv at 400 eV": 35.5, "K_sv_GW and Sc_sv_GW at 900 eV": 12.0}}, {"distance_Å": 1.2, "all_electrons_eV": 43.05, "VASP_eV": {"K_pv and Sc at 400 eV": 17.11, "K_sv and Sc_sv at 400 eV": 57.72, "K_sv_GW and Sc_sv_GW at 900 eV": 46.76}, "error_in_%": {"K_pv and Sc at 400 eV": -60.3, "K_sv and Sc_sv at 400 eV": 34.1, "K_sv_GW and Sc_sv_GW at 900 eV": 8.6}}, {"distance_Å": 1.3, "all_electrons_eV": 30.23, "VASP_eV": {"K_pv and Sc at 400 eV": 13.14, "K_sv and Sc_sv at 400 eV": 39.1, "K_sv_GW and Sc_sv_GW at 900 eV": 31.78}, "error_in_%": {"K_pv and Sc at 400 eV": -56.5, "K_sv and Sc_sv at 400 eV": 29.3, "K_sv_GW and Sc_sv_GW at 900 eV": 5.1}}, {"distance_Å": 1.4, "all_electrons_eV": 21.29, "VASP_eV": {"K_pv and Sc at 400 eV": 10.36, "K_sv and Sc_sv at 400 eV": 26.17, "K_sv_GW and Sc_sv_GW at 900 eV": 21.8}, "error_in_%": {"K_pv and Sc at 400 eV": -51.3, "K_sv and Sc_sv at 400 eV": 23.0, "K_sv_GW and Sc_sv_GW at 900 eV": 2.4}}, {"distance_Å": 1.5, "all_electrons_eV": 14.99, "VASP_eV": {"K_pv and Sc at 400 eV": 8.254, "K_sv and Sc_sv at 400 eV": 17.54, "K_sv_GW and Sc_sv_GW at 900 eV": 15.09}, "error_in_%": {"K_pv and Sc at 400 eV": -44.9, "K_sv and Sc_sv at 400 eV": 17.0, "K_sv_GW and Sc_sv_GW at 900 eV": 0.7}}, {"distance_Å": 1.6, "all_electrons_eV": 10.57, "VASP_eV": {"K_pv and Sc at 400 eV": 6.563, "K_sv and Sc_sv at 400 eV": 11.91, "K_sv_GW and Sc_sv_GW at 900 eV": 10.55}, "error_in_%": {"K_pv and Sc at 400 eV": -37.9, "K_sv and Sc_sv at 400 eV": 12.7, "K_sv_GW and Sc_sv_GW at 900 eV": -0.2}}, {"distance_Å": 1.8, "all_electrons_eV": 5.358, "VASP_eV": {"K_pv and Sc at 400 eV": 4.072, "K_sv and Sc_sv at 400 eV": 5.813, "K_sv_GW and Sc_sv_GW at 900 eV": 5.348}, "error_in_%": {"K_pv and Sc at 400 eV": -24.0, "K_sv and Sc_sv at 400 eV": 8.5, "K_sv_GW and Sc_sv_GW at 900 eV": -0.2}}, {"distance_Å": 2.0, "all_electrons_eV": 2.856, "VASP_eV": {"K_pv and Sc at 400 eV": 2.494, "K_sv and Sc_sv at 400 eV": 3.058, "K_sv_GW and Sc_sv_GW at 900 eV": 2.879}}]}, "notes_on_the_results": {"doubts": ["At 0.6 Å a coupled-cluster amplitude is over 0.25, so one determinant describes the pair poorly, and MP2 and CCSD(T) are less sure there."]}, "run_times": ["a free atom's levels in PySCF, in r²SCAN and then Hartree–Fock, to choose its frozen core, 2 runs (1 atoms): 3 to 15 s each on 16 vCPUs (AMD EPYC).", "all-electron runs of a free atom in PySCF: a search of its configurations in r²SCAN, and then LDA, PBE0, ωB97M-V, Hartree–Fock, MP2 and CCSD(T), 2 runs (1 atoms): 16 to 108 s each on 16 vCPUs (AMD EPYC).", "all-electron runs of the pair at each distance in PySCF: a search of its configurations in r²SCAN, and then LDA, PBE0, ωB97M-V, Hartree–Fock, MP2 and CCSD(T) (2 atoms): 6,097 s on 16 vCPUs (AMD EPYC).", "a search of the pair's configurations, in all-electron Hartree–Fock in PySCF (2 atoms): 2,050 s on 16 vCPUs (Intel Xeon).", "all-electron runs of a free atom in PySCF, from each high-spin filling of its s and d orbitals: r²SCAN, LDA, PBE0, ωB97M-V, Hartree–Fock, MP2 and CCSD(T) (1 atoms): 92 s on 16 vCPUs (Intel Xeon).", "all-electron r²SCAN single points without spin in PySCF, of the pair and its atoms (2 atoms): 86 s on 16 vCPUs (AMD EPYC)."]}